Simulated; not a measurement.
{"formula": "CsZn2InCl6", "space_group": "C2/c", "property": "orbital make-up of the electronic states", "method": {"name": "r²SCAN+rVV10, with Löwdin's projections of the states", "program": "our DFT code", "known_error": "In our tests on 61 crystals, our DFT code and VASP agreed within 0.05 eV on a centre and 1 point on a share nine times in ten, but another choice of orbitals often changes a share by 10 to 60% of itself, and typically moves a centre by 0.1 eV, or by 0.3 for an early metal's d and 0.7 for a metal's p."}, "notes": ["Our DFT code projects the states on free atoms' orbitals, made orthogonal by Löwdin's method, and our own script averages over energy, so counts and shares are approximate.", "A shell's centre is the mean energy of the middle 80% of its filled states, over all its element's atoms, and its marks are the means around their 10% and 90% points. Its count includes its share of the bonds, so a formally empty shell has one too.", "In our tests against measurement (in arXiv:1505.05245 and arXiv:2007.11150), r²SCAN put the d states of Zn and Cd 1.6 to 3.2 eV too high.", "Energies are from the valence-band top, and states are counted down to −17 eV. A shell may have gaps between its marks, so its centre is a mean and needn't be a level. Weight in a distant band can pull a mark far out, and the centre too.", "The shares of the highest filled and the lowest empty state are means over any states that are degenerate with them. Those within 0.3 eV can differ, since a flatter band nearby can outweigh that state.", "The empty d shell of Cs isn't projected on, so the other atoms' shares take in part of that weight.", "These states are calculated without spin–orbit coupling, which would split Cs 5p and In 5p.", "The remaining notes are on the crystal's structure and ground state.", "The gap of a halide in r²SCAN+rVV10 is typically 25 to 35% too narrow, by our tests."], "caution": "Some of these results are doubtful; see the notes after them.", "structure": {"cell": {"a": 13.813, "b": 12.128, "c": 7.108, "beta": 106.78}, "sites": [["Cs", "4e", 0, 0.2095, 0.25], ["Zn", "8f", 0.2225, 0.0799, 0.7585], ["In", "4e", 0, 0.6456, 0.25], ["Cl", "8f", 0.1122, 0.4567, 0.1483], ["Cl", "8f", 0.1366, 0.0237, -0.0185], ["Cl", "8f", 0.2014, 0.259, 0.7028]], "relaxed_in": "r²SCAN+rVV10", "starting_structure": "a calculated one from the Alexandria database"}, "values": {"filled_shells": {"Cs 5p": {"electrons_per_atom": 6.0, "centre_eV": -7.71, "lower_mark_eV": -7.8, "upper_mark_eV": -7.4}, "Zn 3d": {"electrons_per_atom": 10.0, "centre_eV": -6.53, "lower_mark_eV": -6.8, "upper_mark_eV": -5.2}, "In 5s": {"electrons_per_atom": 1.9, "centre_eV": -2.05, "lower_mark_eV": -5.2, "upper_mark_eV": -0.1}, "In 5p": {"electrons_per_atom": 0.9, "centre_eV": null, "lower_mark_eV": null, "upper_mark_eV": -1.6}, "Cl 3p": {"electrons_per_atom": 5.6, "centre_eV": -3.0, "lower_mark_eV": -5.4, "upper_mark_eV": -1.8}}, "shares_within_0.3_eV_of_the_valence_band_top_percent": {"In 5s": 49, "Cl 3p": 44, "In 5p": 4, "Zn 3d": 1, "the rest": 3}, "shares_within_0.3_eV_of_the_conduction_band_bottom_percent": {"In 5p": 28, "Cl 3p": 13, "In 5s": 2, "the rest": 58}, "shares_of_the_highest_filled_state_percent": {"In 5s": 47, "Cl 3p": 44, "In 5p": 5, "the rest": 4}, "shares_of_the_lowest_empty_state_percent": {"In 5p": 15, "Cl 3p": 14, "In 5s": 3, "the rest": 68}}, "ground_state": {"method": "r²SCAN+rVV10", "program": "our DFT code", "energy_above_hull_meV_per_atom": 36, "magnetic_order": "none"}, "notes_on_the_results": {"notes": ["Part of In 5p lies far down, among the s bands, which pull its lower mark down to −15.5 eV, and can pull its centre too, which comes out at −5.77 eV, so neither is given as a value.", "The highest energy at which Cs 5p holds most of the states is −7.60 eV, and the next band begins 0.70 eV above that.", "The rest of the states lies in shells that aren't named, such as most elements' outer s, or in no orbital, as between the atoms. At the conduction-band bottom it is so large that the named shells are a poor description. Most metals' empty p shells aren't projected on, so their neighbours' counts and shares take in part of that weight.", "The remaining notes are on the crystal's structure and ground state.", "The crystal's relaxation moved far from the starting structure."]}, "run_times": {"this_property": ["Our DFT code, r²SCAN+rVV10 single point with density of states (20 atoms, 36 k-points, 392-point k-mesh for the density of states): 88 s on 16 vCPUs (Intel Xeon)."]}}